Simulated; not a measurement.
{"material": "amorphous In₆₂Sn₃₈ oxide", "nominal_atomic_percent": {"In": 23.05, "O": 62.83, "Sn": 14.13}, "how_its_cells_were_made": "The learned potential PET-MAD-S 1.6 cooled 6 melts of about 100 atoms (starting temperature 3500 to 4000 K) at 78 to 240 K/ps, with its pressure corrected to DFT's, to 45% of their starting temperature, and then to 300 K in a few ps. VASP, in r²SCAN+rVV10 without spin, then relaxed each glass's atoms and volume at 0 K. Springs kept the hot anions from pairing. So fast a quench leaves more disorder than a real glass has, and the composition may really crystallise or unmix.", "cells": 6, "density": {"method": "The volume that VASP's r²SCAN+rVV10 gave after the learned potential's quench.", "known_error": "It was 4% from the measured density (root mean square) in 45 oxide glasses and dense films.", "g_per_cm3": 6.8}, "thermal_conductivity": {"method": "Calculated by the harmonic theory of Allen and Feldman, in r²SCAN+rVV10 without spin, by our plane-wave PAW DFT code. That relaxed each cell's atoms again at its volume, to 0.003 eV/Å, and found its force constants by perturbation theory, at 500 eV and Γ. They were interpolated to 4×4×4 wavevectors, with the long-ranged forces of the Born charges. A mode's diffusivity sums its couplings to the others by the heat flux, and we gave that sum's delta function a Gaussian's standard deviation of 0.98 to 1.1 meV, which is four spacings of the lower half of the modes. The modes have Bose–Einstein statistics, and the structure is frozen at every temperature. Anharmonicity, the long free paths of sound waves, any electrons' heat and a film's interfaces are left out.", "known_error": "It usually reads low, and it failed its check on films. For about 55 bulk oxide glasses at room temperature, it gave a median 0.8 of the measured value, and 0.65 to 1.1 for eight in ten. About a quarter of those were measured as diffusivities, which we multiplied by our own heat capacities. For 19 oxide and nitride films the median was 0.8 too, but that range was 0.5 to 1.6, and it predicted the changes between one laboratory's films no better than assuming none. In–Zn and In–Ga–Zn oxides read 0.45 to 0.75, and no oxide of Hf or Zr could be checked. Other temperatures are nearly unchecked, and the cold values can be much lower still, as Si₃N₄'s was at 100 K.", "numerical_tests": "In tests on three to fourteen oxide cells each, other k-points, a higher cutoff or HSE06 moved the value at 300 K by under 2%. Twice the atoms moved Al₂O₃'s by 2%, and SiO₂'s by −1 ± 8%. VASP's force constants, with our own sum, agreed within 3% in two cells.", "cautions": ["Some of these results are doubtful; see the notes after them."], "at_300_k_w_per_m_k": 0.812, "its_standard_error_over_the_cells": 0.02, "by_cell_at_300_k_w_per_m_k": {"1": 0.764, "2": 0.798, "3": 0.865, "4": 0.853, "5": 0.833, "6": 0.76}, "thermal_diffusivity_at_300_k_mm2_per_s": 0.328, "by_temperature_w_per_m_k": {"100 K": 0.449, "150 K": 0.594, "200 K": 0.694, "250 K": 0.764, "300 K": 0.812, "400 K": 0.87, "500 K": 0.902, "600 K": 0.921}, "notes_on_the_results": {"cautions": ["In cell 1, the Bragg reflections are near or over our limit for a glass, so there may be some crystalline order."]}}, "minimum_thermal_conductivity": {"method": "Cahill and Pohl's formula, for comparison, with the speeds of sound from Voigt's averages of VASP's r²SCAN+rVV10 elastic constants. For those a learned potential proposed how the ions follow a strain.", "known_error": "For about 75 oxides and nitrides, the value at 300 K was a median 1.0 times the measured one, and 0.7 to 1.6 for eight in ten. Such cells' Young's moduli average about a fifth under the measured ones, so the speeds are probably a tenth low.", "longitudinal_and_transverse_speeds_km_per_s": [5.15, 2.6], "at_300_k_w_per_m_k": 0.93, "at_high_temperature_w_per_m_k": 1.0}, "thermodynamics": {"method": "Our harmonic sums over the same r²SCAN+rVV10 modes of our DFT code, at constant volume.", "known_error": "They weren't checked against measurements. They leave out anharmonicity, expansion, the glass transition and the configurational entropy.", "heat_capacity_j_per_g_k": {"100 K": 0.161, "150 K": 0.235, "200 K": 0.292, "250 K": 0.334, "300 K": 0.364, "400 K": 0.402, "500 K": 0.423, "600 K": 0.436}, "vibrational_entropy_at_300_k_j_per_k_and_mole_of_atoms": 21.3, "zero_point_energy_mev_per_atom": 63.6}, "vibrations": {"method": "Our sums over the same harmonic r²SCAN+rVV10 modes and Allen–Feldman diffusivities of our DFT code, with the cells pooled. A participation ratio is 1 where all atoms share a mode's energy equally.", "known_error": "They weren't checked against measurements. In four cells of various glasses, VASP's wavenumbers agreed within about 5 cm⁻¹ (root mean square). So small a cell describes the lowest band poorly, and overstates a localised mode's participation ratio.", "columns": ["per cent of the modes", "their mean diffusivity in mm²/s", "per cent of the conductivity at 300 K", "their mean participation ratio at Γ", "per cent of the infrared intensity at Γ, by the Born charges of every cell"], "by_wavenumber_per_cm": {"0 to 50": [1.8, 0.862, 6.1, 0.17, 0.2], "50 to 100": [8.7, 0.487, 16.3, 0.26, 1.3], "100 to 150": [11.6, 0.433, 19.1, 0.31, 2.2], "150 to 200": [9.8, 0.398, 14.4, 0.37, 4.4], "200 to 250": [9.2, 0.291, 9.5, 0.38, 6.9], "250 to 300": [7.7, 0.218, 5.7, 0.36, 8.0], "300 to 350": [6.4, 0.224, 4.6, 0.29, 9.9], "350 to 400": [5.8, 0.234, 4.1, 0.26, 12.6], "400 to 450": [6.3, 0.274, 4.9, 0.26, 15.6], "450 to 500": [6.4, 0.293, 4.8, 0.27, 12.8], "500 to 550": [6.3, 0.263, 4.0, 0.27, 8.0], "550 to 600": [6.1, 0.231, 3.0, 0.24, 6.9], "600 to 650": [5.7, 0.188, 2.1, 0.21, 5.2], "650 to 700": [4.4, 0.142, 1.1, 0.13, 3.2], "700 to 750": [2.7, 0.066, 0.3, 0.07, 1.9], "750 to 800": [1.2, 0.029, 0.0, 0.03, 0.8], "800 to 850": [0.1, 0.006, 0.0, 0.01, 0.1]}}, "dielectric_response": {"method": "Perturbation theory in r²SCAN+rVV10 by our DFT code, on a shifted 2×2×2 mesh, with the ions' part from the harmonic modes at Γ. One soft mode can dominate that part in a cell, so these are medians over every cell.", "known_error": "These weren't themselves checked against measurements. In 356 oxide cells both constants were a median 2% above those of a method in VASP, whose static constant erred by about 25% against measured oxides. That one was 1.6 to 1.8 times too high for five of nine films with much La or Zr, and only 0.4 to 0.6 of the four highest measured constants, those of Nb₂O₅, SrTa₂O₆, LaLuO₃ and a bismuth borate.", "electronic_dielectric_constant": 4.46, "static_dielectric_constant": 15.7, "mean_born_charges_e": {"In": 3.33, "O": -2.13, "Sn": 4.03}}, "notes_on_the_results": {"remarks": ["1 of the 6 melts showed Bragg peaks at first, and ended amorphous only when cooled again, faster."]}, "run_times": ["r²SCAN+rVV10 relaxation, perturbation theory with a field and Allen–Feldman sums in our DFT code, 6 runs (97 to 102 atoms): 661 to 783 s each on 16 vCPUs (AMD EPYC)."]}